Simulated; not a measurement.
{"formula": "Ni2AlSi", "space_group": "P6_3/mmc", "property": "orbital make-up of the electronic states", "method": {"name": "r²SCAN, with Löwdin's projections of the states", "program": "our DFT code", "known_error": "In our tests on 61 crystals, our DFT code and VASP agreed within 0.05 eV on a centre and 1 point on a share nine times in ten, but another choice of orbitals often changes a share by 10 to 60% of itself, and typically moves a centre by 0.1 eV, or by 0.3 for an early metal's d and 0.7 for a metal's p."}, "notes": ["Our DFT code projects the states on free atoms' orbitals, made orthogonal by Löwdin's method, and our own script averages over energy, so counts and shares are approximate.", "A shell's centre is the mean energy of the middle 80% of its filled states, over all its element's atoms, and its marks are the means around their 10% and 90% points. Its count includes its share of the bonds, so a formally empty shell has one too.", "Energies are from the Fermi level, and states are counted down to −12 eV, or −17 for Al 3p and Si 3p. A shell may have gaps between its marks, so its centre is a mean and needn't be a level. Weight in a distant band can pull a mark far out, and the centre too.", "Densities of states are of both spins, and are converged to about 5%, except beside narrow peaks and in dips. Those at the Fermi level are averaged over about 0.1 eV, so beside a steep edge they take in its tail.", "The rest of the states lies in shells that aren't named, such as most elements' outer s, or in no orbital, as between the atoms. Most metals' empty p shells aren't projected on, so their neighbours' counts and shares take in part of that weight."], "structure": {"cell": {"a": 3.826, "c": 7.564}, "sites": [["Ni", "4f", "1/3", "2/3", 0.5831], ["Al", "2c", "1/3", "2/3", 0.25], ["Si", "2a", 0, 0, 0]], "relaxed_in": "r²SCAN", "starting_structure": "a calculated one from the Alexandria database"}, "values": {"filled_shells": {"Ni 3d": {"electrons_per_atom": 8.9, "centre_eV": -2.6, "lower_mark_eV": -4.6, "upper_mark_eV": -1.2}, "Al 3p": {"electrons_per_atom": 2.3, "centre_eV": -4.44, "lower_mark_eV": -10.1, "upper_mark_eV": -1.0}, "Si 3p": {"electrons_per_atom": 2.9, "centre_eV": -4.93, "lower_mark_eV": -7.9, "upper_mark_eV": -1.3}}, "states_at_the_fermi_level_per_eV_per_atom": 0.27, "mean_states_per_eV_per_atom_in_ranges_from_the_fermi_level": {"−1.5 to 0 eV": 0.71, "−0.3 to 0 eV": 0.3, "0 to 0.3 eV": 0.26, "0 to 1.5 eV": 0.25}, "shares_at_the_fermi_level_percent": {"Ni 3d": 50, "Si 3p": 21, "Al 3p": 13, "the rest": 16}, "states_at_the_fermi_level_per_eV_per_atom_of_its_element": {"Ni 3d": 0.26, "Al 3p": 0.14, "Si 3p": 0.23}}, "ground_state": {"method": "r²SCAN", "program": "our DFT code", "energy_above_hull_meV_per_atom": 0, "magnetic_order": "none"}, "notes_on_the_results": {"notes": ["Within 1.5 eV of the Fermi level the density of states, per eV and atom and averaged over about 0.1 eV, is highest (1.66) at −1.30 eV. Within 1.5 eV of the Fermi level it is lowest (0.18) at +0.75 eV."]}, "run_times": {"this_property": ["Our DFT code, r²SCAN single point with density of states (8 atoms, 605 k-points, 3,600-point k-mesh for the density of states): 24 s on 4 vCPUs (AMD EPYC)."]}}